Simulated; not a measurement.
{"formula": "Li3CrH2O2", "space_group": "Cmmm", "property": "altermagnetism and spin splitting", "method": {"name": "r²SCAN", "program": "dft", "known_error": "Its classing of a given order agreed with a second analysis for all 137 antiferromagnets in our tests, so it is as sure as the calculated order and structure."}, "notes": ["The remaining notes are on the crystal's structure and ground state.", "r²SCAN can choose the wrong magnetic order, or give one to a crystal that really has none."], "caution": "The crystal's structure or ground state is in some doubt; see the notes after the results.", "values": {"is_altermagnet": false, "largest_spin_moment_within_a_sphere_μB": 2.15}, "structure": {"cell": {"a": 5.75, "b": 7.812, "c": 2.848}, "sites": [["Li", "2a", 0, 0, 0], ["Li", "4f", 0.25, 0.25, 0.5], ["Cr", "2b", 0.5, 0, 0], ["O", "4h", 0.2603, 0, 0.5], ["H", "4i", 0, 0.2717, 0]], "relaxed_in": "r²SCAN", "starting_structure": "a calculated one, made by putting other elements into a structure from the Materials Project or the Crystallography Open Database and relaxing it with the learned potential PET-OMat"}, "ground_state": {"method": "r²SCAN", "program": "dft", "energy_above_hull_meV_per_atom": 0, "magnetic_order": "antiferromagnetic"}, "notes_on_the_results": {"notes": ["In the calculated order, spins are opposed in all of the Cr–Cr pairs at 2.85 Å. The real crystal's pattern can be another.", "It isn't an altermagnet, since a translation takes one spin's atoms to the other's, which makes the two spins' bands the same at every k-point. None of the orders that were searched is one.", "The remaining notes are on the crystal's structure and ground state.", "Without a U, the gap in r²SCAN of a compound with moments on an open d shell can be several times too narrow."]}}